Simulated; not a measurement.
{"formula": "Zr3GeO8", "space_group": "I-42m", "property": "quasiparticle band gap", "method": {"name": "G₀W₀ from r²SCAN, without phonons or spin–orbit coupling, but for the values that name the coupling", "program": "dft", "known_error": "In our tests on 47 oxides of early transition metals, G₀W₀ from r²SCAN was nearly always too wide: by 0.3 eV on average against ten band gaps, and by 1.2 against 37 edges of absorption. With Ti, V or Cr that is probably partly because our basis is incomplete."}, "notes": ["For the gap with spin–orbit coupling, each band edge is moved as the coupling moves it in r²SCAN.", "Excitons absorb light below this gap: by some tens of meV in a covalent semiconductor, by up to several tenths of an eV in an oxide, and by 1 to 4 eV where molecular ions or separate groups, such as NO₂⁻ or VO₄³⁻, hold them.", "The DFT code gives the quasiparticle levels, and our own scripts extrapolate them in plane waves and k-points and interpolate them onto a denser mesh of k-points.", "Coordinates of k are in the reciprocal axes of the conventional cell."], "structure": {"cell": {"a": 5.015, "c": 10.493}, "sites": [["Zr", "2a", 0, 0, 0], ["Zr", "4d", 0, 0.5, 0.25], ["Ge", "2b", 0, 0, 0.5], ["O", "8i", 0.1961, 0.1961, 0.1598], ["O", "8i", 0.2132, 0.2132, 0.4113]], "relaxed_in": "r²SCAN", "starting_structure": "a measured one from the Crystallography Open Database"}, "values": {"band_gap_eV": 6.15, "gap_type": "indirect", "valence_top_at": "zone-boundary point k = (0, 0, 1)", "conduction_bottom_at": "zone-boundary point k = (0.5, 0.5, 0)", "least_direct_gap_eV": 6.36, "least_direct_gap_at": "near k = (0.54, 0, 0)", "numerical_error_eV": 0.09, "quasiparticle_weight_at_valence_top": 0.77, "quasiparticle_weight_at_conduction_bottom": 0.81, "gap_between_the_same_states_in_r²SCAN_eV": 4.6, "gap_between_the_same_states_with_bare_exchange_eV": 15.3, "band_gap_with_spin_orbit_eV": 6.15, "least_direct_gap_with_spin_orbit_eV": 6.34}, "ground_state": {"method": "r²SCAN", "program": "dft", "energy_above_hull_meV_per_atom": 2, "band_gap_eV": 4.6, "magnetic_order": "none"}, "notes_on_the_results": {"notes": ["On 32 k-points, with the screening and the empty bands cut off at 100 eV, G₀W₀'s gap is an unconverged 5.77 eV. Extrapolating the mesh, from 16 and 32 points, changes that by 0.00 eV. Extrapolating the basis, by runs with harder PAW files and cutoffs of up to 260 eV on a coarser mesh, and by a remainder that is fitted to higher cutoffs in small cells, changes it by +0.38 eV. The numerical error is about ±0.09 eV, mostly from the basis.", "Spin–orbit coupling changes r²SCAN's gap by under 0.02 eV."]}, "run_times": {"this_property": ["G₀W₀@r²SCAN quasiparticle energies with their ground state, 5 runs (12 atoms): from 1.8 min (16 k-points, 349 bands, 100 eV screening cutoff) to 13 min (16 k-points, 684 bands, 165 eV screening cutoff) on 4 vCPUs, summing to 21 min.", "G₀W₀@r²SCAN quasiparticle energies with their ground state (12 atoms, 16 k-points, 1,305 bands, 260 eV screening cutoff): 8.2 min on 16 vCPUs (AMD EPYC).", "r²SCAN single point with band energies, 2 runs (12 atoms, 75 k-points): 5 s (bands at 1 k-point) and 10 s (bands at 6 k-points) on 4 vCPUs (Intel Xeon).", "r²SCAN+SOC single point with band energies (12 atoms, 75 k-points, with a search for the band edges): 27 s on 16 vCPUs (AMD EPYC).", "Together these used 3.8 vCPU-hours."]}}